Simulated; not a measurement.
{"material": "amorphous Si₀.₇Ga₀.₃O₁.₈₅ on GaN", "family": "amorphous insulators on GaN and silicon carbide", "design": {"channel": "GaN", "host": "Si", "guest": "Ga", "share": 0.3, "nitrogen": 0}, "what": "one cell of amorphous Si₀.₇Ga₀.₃O₁.₈₅", "formula": "Ga12O74Si28", "method": "Quenched from the melt with the learned potential PET-MAD, which also gave the vibrations, and relaxed with its cell in r²SCAN (our DFT code). The gap with vibrations is from one snapshot, so its difference from the gap at rest is noisy. A gap is at Γ. It passes over one filled level for every 20 anions, and up to as many empty ones that are spread over fewer than ten atoms. The optical permittivity is from r²SCAN in VASP.", "check_against_measurements": {"summary": "Barriers for holes were compared with 18 photoemission values from three groups, mostly of simple oxides on GaN. A change of insulator within one group's values was 0.63 eV off, against 1.03 eV for predicting no change, but among the metal oxides alone it was hardly better than predicting no change. Barriers for electrons failed the same check (1.6 eV off, no better than no change), and oxynitrides, the interface's own dipole and the other properties are unchecked.", "properties": {"barrier for holes": {"bar": "missed, with an error in a change of 0.63 eV, where 0.5 was allowed and predicting no change gives 1.03", "least_change_taken_as_resolved": "0.65 eV"}}, "failed": {"barrier for electrons": "an error in a change of 1.63 eV, against a bar of 0.50 and 1.60 for predicting no change"}}, "known_limit": "Against 12 measured cases on GaN and SiC, ten of this method's conduction edges were within about 0.8 eV, as often high as low. MgO's was about 3 eV too low, and that of an oxide of Al and Ti 1.5 eV too high. So a change in the barrier for electrons between insulators was no better than predicting none.", "caveats": ["By our own rule, a cell is partly crystallised if its cations' strongest Bragg peak is over half a perfect crystal's. Glassy ones have 0.15 to 0.4 of it, and some lie between.", "The hybrid's gaps of these glasses can miss those of real films by about 2 eV either way. Silica's is 9.9 eV against a measured 8.9 (Afanas'ev and Stesmans, 2000), and MgO's barriers on GaN are 2.3 eV for holes and 0.1 for electrons, against a measured 1.2 and 2.8 (Supardan and colleagues, 2019)."], "quench_ps": 13.8, "partly_crystallised": false, "density_g_cm3": 2.66, "optical_permittivity_zz": 2.256, "gap_ev": {"r2scan": 4.168, "hse06": 5.365, "dielectric_dependent_pbe0": 8.172, "dielectric_dependent_pbe0_with_vibrations": 7.96}, "cations": {"Ga": {"anions_around": 4.083, "median_bond_angstrom": 1.835}, "Si": {"anions_around": 4.0, "median_bond_angstrom": 1.616}}, "largest_force_left_ev_angstrom": 0.02, "structure_from_learned_potential": {"lattice_angstrom": [[12.063, 0.0, 0.0], [0.0, 12.063, 0.0], [0.0, 0.0, 12.063]], "sites_fractional": [["O", 0.4061, 0.018, 0.2997], ["O", 0.4328, 0.2362, 0.2917], ["O", 0.8489, 0.6486, 0.8237], ["O", 0.5978, 0.4253, 0.2887], ["Si", 0.4719, 0.7889, 0.0481], ["Si", 0.9631, 0.7311, 0.3567], ["Ga", 0.0228, 0.5485, 0.5247], ["Si", 0.7663, 0.5175, 0.5581], ["O", 0.5168, 0.1212, 0.4617], ["O", 0.089, 0.4222, 0.4892], ["O", 0.6462, 0.0972, 0.9207], ["Si", 0.5565, 0.6533, 0.864], ["O", 0.2634, 0.7658, 0.562], ["O", 0.0423, 0.2466, 0.8486], ["O", 0.9694, 0.0395, 0.7391], ["Si", 0.8233, 0.9673, 0.1144], ["Ga", 0.7313, 0.4924, 0.2759], ["O", 0.1668, 0.5985, 0.9739], ["O", 0.3219, 0.624, 0.43], ["Ga", 0.96, 0.061, 0.2873], ["O", 0.2489, 0.253, 0.1798], ["Si", 0.1558, 0.1564, 0.1678], ["O", 0.486, 0.7161, 0.5546], ["Si", 0.7083, 0.2177, 0.9039], ["O", 0.3422, 0.7646, 0.0393], ["O", 0.3561, 0.4366, 0.2596], ["Si", 0.3169, 0.3118, 0.278], ["O", 0.8911, 0.528, 0.6107], ["O", 0.9227, 0.7166, 0.2281], ["O", 0.7997, 0.986, 0.5531], ["O", 0.6089, 0.0435, 0.643], ["O", 0.9737, 0.8728, 0.5978], ["O", 0.2843, 0.7239, 0.7908], ["Si", 0.7305, 0.3037, 0.6725], ["O", 0.4564, 0.2041, 0.6491], ["O", 0.9407, 0.3037, 0.0412], ["O", 0.458, 0.4192, 0.7299], ["O", 0.7483, 0.9519, 0.7726], ["O", 0.1013, 0.8566, 0.7653], ["Si", 0.2711, 0.9801, 0.2989], ["Si", 0.7244, 0.1211, 0.2742], ["Si", 0.7065, 0.9525, 0.6441], ["O", 0.4957, 0.9149, 0.0886], ["Si", 0.3742, 0.5141, 0.7668], ["O", 0.5918, 0.6774, 0.7387], ["O", 0.5366, 0.7676, 0.9318], ["O", 0.5271, 0.7049, 0.141], ["O", 0.6598, 0.8347, 0.6078], ["Si", 0.7911, 0.5991, 0.9332], ["O", 0.886, 0.8348, 0.404], ["Si", 0.8309, 0.3788, 0.0494], ["Si", 0.7568, 0.0236, 0.8839], ["Si", 0.4826, 0.1246, 0.336], ["O", 0.141, 0.0065, 0.6084], ["O", 0.2608, 0.4733, 0.823], ["O", 0.002, 0.0199, 0.441], ["O", 0.6574, 0.587, 0.9212], ["Si", 0.58, 0.7032, 0.2637], ["Ga", 0.2702, 0.6949, 0.9327], ["O", 0.0409, 0.491, 0.8236], ["Si", 0.556, 0.1505, 0.5865], ["Si", 0.1502, 0.4873, 0.8999], ["O", 0.7264, 0.2979, 0.0078], ["Ga", 0.9412, 0.1823, 0.7656], ["O", 0.3465, 0.5756, 0.6475], ["O", 0.1096, 0.2031, 0.5179], ["O", 0.9415, 0.6141, 0.416], ["Si", 0.3612, 0.667, 0.5532], ["O", 0.2656, 0.345, 0.5963], ["O", 0.2884, 0.8499, 0.306], ["O", 0.2183, 0.0384, 0.4079], ["Si", 0.8077, 0.727, 0.1633], ["Ga", 0.2332, 0.7464, 0.3994], ["O", 0.4392, 0.5862, 0.8647], ["O", 0.6992, 0.2396, 0.3245], ["Ga", 0.4649, 0.487, 0.3477], ["O", 0.6711, 0.2786, 0.7911], ["O", 0.7557, 0.4549, 0.4346], ["O", 0.815, 0.4312, 0.1709], ["O", 0.7139, 0.653, 0.2411], ["Si", 0.1226, 0.073, 0.4953], ["Ga", 0.4141, 0.3441, 0.6083], ["Si", 0.1769, 0.3227, 0.5015], ["Ga", 0.9603, 0.5867, 0.7463], ["Ga", 0.529, 0.9319, 0.2289], ["Si", 0.9074, 0.9283, 0.4969], ["O", 0.5853, 0.8268, 0.3142], ["O", 0.4952, 0.3914, 0.4759], ["O", 0.8254, 0.1458, 0.8708], ["O", 0.6953, 0.6305, 0.5527], ["Ga", 0.1749, 0.7456, 0.6937], ["O", 0.0595, 0.1671, 0.2614], ["O", 0.8195, 0.0626, 0.3453], ["Si", 0.0575, 0.2758, 0.9767], ["O", 0.8381, 0.4764, 0.9581], ["O", 0.5271, 0.6221, 0.35], ["O", 0.0901, 0.7645, 0.3698], ["O", 0.7083, 0.4321, 0.6439], ["O", 0.0679, 0.6415, 0.6442], ["Ga", 0.6344, 0.3412, 0.4193], ["O", 0.8556, 0.2617, 0.6698], ["O", 0.2164, 0.0348, 0.1899], ["O", 0.9458, 0.9732, 0.1651], ["O", 0.8149, 0.9547, 0.9805], ["Si", 0.6068, 0.713, 0.6125], ["O", 0.8142, 0.6768, 0.0417], ["O", 0.5929, 0.0697, 0.2718], ["Si", 0.0466, 0.9467, 0.687], ["O", 0.1093, 0.1697, 0.0436], ["O", 0.1392, 0.382, 0.9837], ["O", 0.6589, 0.2438, 0.5669], ["O", 0.7618, 0.8538, 0.16], ["O", 0.2453, 0.2989, 0.3882], ["O", 0.7553, 0.082, 0.147]]}, "structure_after_r2scan": {"lattice_angstrom": [[11.96, 0.175, -0.026], [0.175, 12.121, -0.132], [-0.026, -0.132, 12.09]], "sites_fractional": [["O", 0.406, 0.0095, 0.306], ["O", 0.4293, 0.231, 0.3152], ["O", 0.8546, 0.6403, 0.8258], ["O", 0.5924, 0.4354, 0.2875], ["Si", 0.46, 0.7819, 0.0492], ["Si", 0.9596, 0.7229, 0.3567], ["Ga", 0.0124, 0.567, 0.5159], ["Si", 0.763, 0.5169, 0.5588], ["O", 0.5445, 0.0977, 0.4554], ["O", 0.0814, 0.4397, 0.4808], ["O", 0.6498, 0.0987, 0.9187], ["Si", 0.5589, 0.6512, 0.8643], ["O", 0.2596, 0.7537, 0.5672], ["O", 0.0456, 0.2366, 0.8507], ["O", 0.968, 0.0451, 0.724], ["Si", 0.8298, 0.9683, 0.113], ["Ga", 0.7289, 0.4948, 0.2782], ["O", 0.1484, 0.591, 0.9723], ["O", 0.3334, 0.6152, 0.4347], ["Ga", 0.9589, 0.0694, 0.2873], ["O", 0.2563, 0.2448, 0.185], ["Si", 0.1591, 0.1545, 0.1709], ["O", 0.4837, 0.7184, 0.5644], ["Si", 0.7078, 0.2189, 0.9011], ["O", 0.3313, 0.7501, 0.0444], ["O", 0.3581, 0.4327, 0.2595], ["Si", 0.3176, 0.3116, 0.2834], ["O", 0.89, 0.5236, 0.6085], ["O", 0.9291, 0.7133, 0.2259], ["O", 0.8077, 0.9759, 0.5532], ["O", 0.6225, 0.0551, 0.6496], ["O", 0.0021, 0.8791, 0.5863], ["O", 0.2704, 0.7085, 0.798], ["Si", 0.7246, 0.3085, 0.6724], ["O", 0.445, 0.1982, 0.6178], ["O", 0.9428, 0.2986, 0.0431], ["O", 0.4566, 0.4018, 0.7286], ["O", 0.7574, 0.9492, 0.7726], ["O", 0.118, 0.8737, 0.762], ["Si", 0.2682, 0.9827, 0.3079], ["Si", 0.7192, 0.1228, 0.2691], ["Si", 0.7127, 0.9533, 0.645], ["O", 0.4743, 0.9099, 0.0874], ["Si", 0.3794, 0.5034, 0.7699], ["O", 0.5987, 0.685, 0.7442], ["O", 0.5258, 0.7626, 0.9338], ["O", 0.524, 0.7047, 0.1415], ["O", 0.6555, 0.8404, 0.6098], ["Si", 0.7966, 0.595, 0.9343], ["O", 0.9103, 0.8457, 0.394], ["Si", 0.8317, 0.3766, 0.0509], ["Si", 0.7638, 0.0251, 0.8823], ["Si", 0.4845, 0.1153, 0.3401], ["O", 0.1514, 0.0285, 0.6089], ["O", 0.2681, 0.4688, 0.8324], ["O", 0.0054, 0.0334, 0.4423], ["O", 0.6621, 0.5871, 0.9229], ["Si", 0.5827, 0.7068, 0.2621], ["Ga", 0.2527, 0.6858, 0.939], ["O", 0.0472, 0.4737, 0.8107], ["Si", 0.5612, 0.1493, 0.5789], ["Si", 0.1491, 0.4771, 0.898], ["O", 0.727, 0.2994, 0.0056], ["Ga", 0.9415, 0.1865, 0.7619], ["O", 0.3546, 0.5685, 0.6526], ["O", 0.1004, 0.2213, 0.5172], ["O", 0.9039, 0.6241, 0.4213], ["Si", 0.365, 0.6595, 0.5615], ["O", 0.2571, 0.3586, 0.594], ["O", 0.2632, 0.8533, 0.3252], ["O", 0.2226, 0.0591, 0.4104], ["Si", 0.8119, 0.7274, 0.1616], ["Ga", 0.2325, 0.7369, 0.4087], ["O", 0.4495, 0.5766, 0.8605], ["O", 0.6855, 0.2405, 0.3192], ["Ga", 0.4553, 0.5018, 0.3513], ["O", 0.6674, 0.2802, 0.7904], ["O", 0.75, 0.4529, 0.436], ["O", 0.8127, 0.4291, 0.1727], ["O", 0.7173, 0.6566, 0.2371], ["Si", 0.1238, 0.0921, 0.4968], ["Ga", 0.4074, 0.3441, 0.5987], ["Si", 0.1676, 0.3382, 0.4984], ["Ga", 0.9614, 0.5731, 0.7428], ["Ga", 0.5302, 0.9311, 0.2194], ["Si", 0.9225, 0.9338, 0.4945], ["O", 0.5909, 0.832, 0.308], ["O", 0.4894, 0.4022, 0.475], ["O", 0.8277, 0.1468, 0.8669], ["O", 0.6938, 0.6328, 0.5554], ["Ga", 0.1669, 0.7443, 0.6974], ["O", 0.0585, 0.1721, 0.26], ["O", 0.8167, 0.0691, 0.3436], ["Si", 0.0607, 0.2695, 0.9781], ["O", 0.8436, 0.4724, 0.9611], ["O", 0.5301, 0.6311, 0.3497], ["O", 0.0901, 0.6998, 0.389], ["O", 0.7042, 0.4375, 0.6469], ["O", 0.0582, 0.6464, 0.6463], ["Ga", 0.6258, 0.3478, 0.4131], ["O", 0.8524, 0.2672, 0.6709], ["O", 0.2156, 0.0305, 0.1952], ["O", 0.9515, 0.9755, 0.1673], ["O", 0.8239, 0.9572, 0.9787], ["Si", 0.6077, 0.7183, 0.618], ["O", 0.8202, 0.676, 0.0404], ["O", 0.5883, 0.0698, 0.2566], ["Si", 0.0618, 0.9596, 0.6809], ["O", 0.1163, 0.166, 0.0452], ["O", 0.14, 0.3755, 0.9829], ["O", 0.6537, 0.2502, 0.5662], ["O", 0.7688, 0.8562, 0.1562], ["O", 0.2359, 0.3099, 0.3863], ["O", 0.7576, 0.0834, 0.1435]]}, "run_times": ["r²SCAN and HSE06 on the channel's crystal in our DFT code (4 atoms): 11 s on 16 vCPUs (Intel Xeon).", "melt, quench and vibrations of the glass with PET-MAD, 6 runs (114 atoms): 1,283 to 2,801 s each on 4 vCPUs (AMD EPYC, Intel Xeon).", "r²SCAN relaxation of the glass in our DFT code, 6 runs (114 atoms): 145 to 784 s each on 16 vCPUs (AMD EPYC, Intel Xeon).", "levels of the glass in our DFT code, once with HSE06 and twice with dielectric-dependent PBE0, 6 runs (114 atoms): 273 to 791 s each on 16 vCPUs (AMD EPYC, Intel Xeon).", "melt and quench of the insulator on the channel with PET-MAD, 10 runs (291 atoms): 973 to 1,853 s each on 16 vCPUs (AMD EPYC, Intel Xeon).", "r²SCAN relaxation of the stack in our DFT code, 10 runs (381 atoms): 405 to 937 s each on 16 vCPUs (AMD EPYC, Intel Xeon)."]}